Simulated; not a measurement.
{"formula": "Ti2FePdPt2Al2", "space_group": "P-4m2", "property": "relaxed structure and formation energy", "method": {"name": "r²SCAN", "program": "dft", "known_error": "On magnetic metals in our tests, it missed measured formation enthalpies by 0.08 eV per atom and volumes by 2% on average. Its competing phases and elements may have used any of our builds. Put on one zero, their energies agreed within 0.13 meV per atom in nine of ten, but about one magnetic run in fifty ended in another state."}, "notes": ["A learned potential took the relaxation's first steps, and DFT finished it. No distortion of lower symmetry was looked for, except any that an order of spins or orbitals brings, so the crystal may be unstable against one.", "The values with spin–orbit coupling rest on a further run, with no atom moved and the spins started along c. All the others leave it out.", "The hull is built from a list of measured and predicted phases of these elements, in the same method. Most of those were relaxed by a learned potential and then loosely by DFT, which in a few left the potential's cell as it was.", "In our tests the cohesive energies of 22 transition metals missed by 0.4 eV per atom on average, and a compound carries its elements' errors in proportion.", "The states at the Fermi level are averaged over about 0.1 eV.", "A label such as Pt1 counts that element's sites, in the structure's order.", "Our list of phases has no other structure of this formula, so none was compared.", "r²SCAN puts the magnetic metals Cr, Fe and Co too low in energy beside many of their compounds, so one that has been made can seem unstable, most of all where that element is among its competing phases. In our tests, the formation energies of CoSb, Co₂P, Zr₂Co, HfCo₂, FeGe, FeSi and Cr₃Si lay about 0.1 to 0.2 eV per atom above measured ones, but those of Pt's alloys with Cr or Fe (CrPt₃, FePt, FePt₃ and Fe₃Pt) lay about as far below.", "r²SCAN can give a metal moments that are too large, or that the real one lacks, and can choose the wrong order."], "structure": {"cell": {"a": 4.324, "c": 6.205}, "sites": [["Ti", "2g", 0, 0.5, 0.2402], ["Fe", "1a", 0, 0, 0], ["Pd", "1c", 0.5, 0.5, 0.5], ["Pt", "1b", 0.5, 0.5, 0], ["Pt", "1d", 0, 0, 0.5], ["Al", "2g", 0, 0.5, 0.7531]], "relaxed_in": "r²SCAN", "before_relaxation": {"source": "a calculated one from the Open Quantum Materials Database", "space_group": "P-4m2", "cell": {"a": 4.331, "c": 6.242}, "sites": [["Ti", "2g", 0, 0.5, 0.2374], ["Fe", "1a", 0, 0, 0], ["Pd", "1c", 0.5, 0.5, 0.5], ["Pt", "1b", 0.5, 0.5, 0], ["Pt", "1d", 0, 0, 0.5], ["Al", "2g", 0, 0.5, 0.7522]]}}, "values": {"formation_energy_eV_per_atom": -0.861, "energy_above_hull_meV_per_atom": 0, "cohesive_energy_eV_per_atom": 5.45, "band_gap_eV": 0.0, "states_at_fermi_level_per_eV_per_atom": 0.49, "unenhanced_sommerfeld_coefficient_mJ_per_K2_per_mol_of_atoms": 1.16, "density_g_per_cm3": 10.05, "volume_Å3_per_atom": 14.5, "magnetic_order": "antiferromagnetic", "kind_of_order_is_decided_in_this_method": true, "net_moment_μB_per_formula_unit": 0.0, "formation_energy_with_spin_orbit_eV_per_atom": -0.856, "band_gap_with_spin_orbit_eV": 0.0, "states_at_fermi_level_with_spin_orbit_per_eV_per_atom": 0.49, "dimensions_of_bonding": 3, "is_polar": false, "nearest_neighbours_Å": {"Ti–Fe": 2.63, "Ti–Pt": 2.63, "Fe–Al": 2.65, "Pt–Al": 2.65, "Pd–Al": 2.67}, "neighbours": {"Ti": "2 Fe at 2.63 Å, 4 Pt (2 at 2.63 and 2 at 2.70 Å), 2 Pd at 2.70 Å and 5 Al (1 at 3.02 and 4 at 3.06 Å)", "Fe": "4 Ti at 2.63 Å, 4 Al at 2.65 Å and 6 Pt (4 at 3.06 and 2 at 3.10 Å)", "Pd": "4 Al at 2.67 Å, 4 Ti at 2.70 Å and 6 Pt (4 at 3.06 and 2 at 3.10 Å)", "Pt1": "4 Ti at 2.63 Å, 4 Al at 2.65 Å, 4 Fe at 3.06 Å and 2 Pd at 3.10 Å", "Pt2": "4 Al at 2.67 Å, 4 Ti at 2.70 Å, 4 Pd at 3.06 Å and 2 Fe at 3.10 Å", "Al": "2 Fe at 2.65 Å, 4 Pt (2 at 2.65 and 2 at 2.67 Å), 2 Pd at 2.67 Å and 5 Ti (1 at 3.02 and 4 at 3.06 Å)"}, "lowest_mixture_of_other_formulas": [{"formula": "TiPtAl", "space_group": "P-62c", "share_of_atoms": 0.375, "formation_energy_eV_per_atom": -0.994, "structure_is_by_analogy": true}, {"formula": "PdAl", "space_group": "P2_13", "share_of_atoms": 0.25, "formation_energy_eV_per_atom": -0.926, "structure_is_from": "the Materials Project"}, {"formula": "TiPt", "space_group": "P2_1/m", "share_of_atoms": 0.25, "formation_energy_eV_per_atom": -1.005, "structure_is_by_analogy": true}, {"formula": "Fe", "share_of_atoms": 0.125}], "energy_above_that_mixture_meV_per_atom": -6}, "notes_on_the_results": {"notes": ["The formation energy is relative to ω-Ti (lower in r²SCAN than its usual form), ferromagnetic bcc Fe, fcc Pd (ferromagnetic in r²SCAN, unlike the real metal; the moments lower that metal by about 10 meV per Pd atom), fcc Pt and fcc Al."]}, "run_times": {"relaxation_and_ground_state": ["The learned potential PET-OMat, first guess at the structure, which DFT may not use (8 atoms): 13 s on 4 vCPUs (AMD EPYC).", "r²SCAN single point, 10 runs: from 10 s (8 atoms, 392 k-points, light settings) to 46 s (8 atoms, 720 k-points, spin-polarised) on 4 vCPUs (AMD EPYC), summing to 4.7 min.", "r²SCAN single point, 6 runs (16 atoms, spin-polarised): from 12 s (200 k-points, light settings) to 25 s (360 k-points) on 16 vCPUs (AMD EPYC), summing to 1.7 min.", "r²SCAN relaxation, 2 runs (spin-polarised, 5 steps): 13 s (8 atoms, 288 k-points) and 43 s (16 atoms, 360 k-points) on 16 vCPUs (AMD EPYC).", "r²SCAN single point, 3 runs (8 atoms, spin-polarised, light settings): from 58 s (360 k-points) to 69 s (400 k-points) on 4 vCPUs (AMD EPYC), summing to 3.1 min.", "r²SCAN single point with band energies (16 atoms, 360 k-points, bands at 113 k-points, spin-polarised): 42 s on 16 vCPUs (AMD EPYC).", "r²SCAN single point with density of states (16 atoms, 5×5×5 k-mesh, 10×10×10 k-mesh for the density of states, spin-polarised): 34 s on 16 vCPUs (AMD EPYC).", "r²SCAN+SOC single point with density of states (16 atoms, 5×5×5 k-mesh, 10×10×10 k-mesh for the density of states): 58 s on 16 vCPUs (AMD EPYC).", "Together these used 1.8 vCPU-hours."]}}